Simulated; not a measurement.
{"formula": "Ca", "space_group": "Fm-3m", "property": "the elastic constants, and the bulk, shear and Young's moduli, in a hybrid", "method": {"name": "small strains in a hybrid, starting from the crystal as relaxed in PBE0", "program": "dft", "run_in": "PBE0", "as_run": ["The DFT code strained the relaxed crystal in PBE0. Its stresses are corrected for a coarse k-mesh by runs of r²SCAN. r²SCAN has next to no gap there, so that correction is rough. With unscreened exchange a metal's shear constants may be further off."], "in_general": "The crystal is strained slightly along each independent direction, in the hybrid that relaxed it and its own magnetic order. Each cell's atoms are relaxed on a coarse k-mesh, and r²SCAN's change of stress on a fine one corrects for that, except in a magnetic or correlated insulator, or where a strain nearly closes r²SCAN's gap. The moduli are Hill's means at 0 K. The DFT code relaxes the crystal and each strained cell's atoms, and gives the stresses. Our own scripts combine them and fit the constants."}, "caution": "Some of these results are doubtful; see the notes after them.", "values": {"bulk_modulus_in_GPa": 17, "shear_modulus_in_GPa": 11, "Young's_modulus_in_GPa": 28}, "structure": {"cell": {"a": 5.591}, "sites": [["Ca", "4a", 0, 0, 0]], "relaxed_in": "PBE0", "starting_structure": "a measured one from the Crystallography Open Database"}, "notes_on_the_results": {"notes": ["The DFT code strained the relaxed crystal in PBE0. Its stresses are corrected for a coarse k-mesh by runs of r²SCAN. r²SCAN has next to no gap there, so that correction is rough. With unscreened exchange a metal's shear constants may be further off.", "Elastic constants in GPa (atoms relaxed under strains of about 2%): C₁₁ = 24.4, C₁₂ = 13.8, C₄₄ = 19.0.", "A polycrystal, by Hill's mean: bulk modulus 17.3 GPa, shear modulus 11.4 GPa, Young's modulus 28.1 GPa, Poisson's ratio 0.23. The crystal is so anisotropic that the mean is only a rough guide, since Reuss's and Voigt's bounds put the shear modulus between 9.3 and 13.5 GPa.", "With 1,331 k-points on the coarse mesh in place of 1,024, the bulk and shear moduli are 16.5 and 9.2 GPa, and single strains' stiffnesses move by up to 28%.", "Held at the hybrid's lattice and not its own, and with its atoms relaxed, r²SCAN gives a bulk modulus of 17.0 GPa and a shear modulus of 8.9 GPa."], "on_the_method": {"caveats": ["With 1,331 k-points on the coarse mesh in place of 1,024, the bulk and shear moduli are 16.5 and 9.2 GPa, and single strains' stiffnesses move by up to 28%."]}}, "run_times": {"this_calculation": ["r²SCAN relaxation in a fixed cell for the elastic constants (1 atom, 21×21×21 k-mesh, 1 step): 3 s on 4 vCPUs (AMD EPYC).", "r²SCAN relaxation in a fixed cell for the elastic constants, 2 runs (1 atom, 21×21×21 k-mesh, 1 step): 4 s each on 16 vCPUs (AMD EPYC).", "PBE0 relaxation in a fixed cell for the elastic constants, 2 runs (1 atom, 1,024 k-points, 1 step): 25 to 31 s each on 16 vCPUs (AMD EPYC).", "r²SCAN single point for the elastic constants, 6 runs (1 atom): from 2 s (1,024 k-points) to 8 s (21×21×21 k-mesh) on 4 vCPUs, summing to 23 s.", "PBE0 single point for the elastic constants, 2 runs (1 atom, 11×11×11 k-mesh): 17 to 30 s each on 16 vCPUs.", "Together these used 31 vCPU-minutes."]}}